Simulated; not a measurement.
{"formula": "CrCo3", "space_group": "I4/mmm", "property": "magnetic ground state among collinear orders", "method": {"name": "r²SCAN", "program": "dft", "known_error": "On metals of V to Ni other than oxides and halides in our tests, it told rightly whether a magnet has a net moment or is an antiferromagnet in 82 of 96, made strong magnets' net moments 14% too large on average, and gave moments to 13 of 22 that have no magnetic order. Its competing phases and elements may have used any of our builds. Put on one zero, their energies agreed within 0.13 meV per atom in nine of ten, but about one magnetic run in fifty ended in another state."}, "notes": ["The moments are spins alone, and a site's is that within a sphere whose radius is about 0.4 of its atom's shortest bond.", "A label such as Co1 counts that element's sites, in the structure's order.", "Moments that are too large can reverse the polarisation's sign, as they do in iron.", "r²SCAN puts the magnetic metals Cr, Fe and Co too low in energy beside many of their compounds, so one that has been made can seem unstable, most of all where that element is among its competing phases.", "In our tests r²SCAN made most magnetic metals' net moments too large, a few by over half. A weak moment can be several times too large, and even a large one may not be real."], "caution": "Some of these results are doubtful; see the notes after them.", "structure": {"cell": {"a": 3.537, "c": 14.248}, "sites": [["Cr", "4e", 0, 0, 0.1258], ["Co", "4c", 0, 0.5, 0], ["Co", "4d", 0, 0.5, 0.25], ["Co", "4e", 0, 0, 0.3773]], "relaxed_in": "r²SCAN", "starting_structure": "a calculated one from the Alexandria database"}, "values": {"magnetic_order": "ferrimagnetic", "kind_of_order_is_decided_in_this_method": true, "net_moment_μB_per_formula_unit": 1.28, "magnetisation_T": 0.34, "site_moments_μB": {"Cr": -2.8, "Co1": 1.45, "Co2": 1.63, "Co3": 1.53}, "spin_polarisation_at_fermi_level_percent": -71, "list_of_orders": [{"order": "the ground state's order (spins opposed in none of the Co1–Co3 pairs at 2.49 Å, all of the Co2–Cr pairs at 2.50 Å and none of the Co1–Co2 pairs at 3.56 Å)", "energy_meV_per_magnetic_atom": 0}, {"order": "spins opposed in none of the Co1–Co3 pairs at 2.49 Å, half of the Co2–Cr pairs at 2.50 Å and none of the Co1–Co2 pairs at 3.56 Å (1.1 to 2.8 μB on Cr)", "energy_meV_per_magnetic_atom": 67}, {"order": "spins opposed in half of the Co1–Co3 pairs at 2.49 Å, half of the Co2–Cr pairs at 2.50 Å and none of the Co1–Co2 pairs at 3.56 Å (0.6 to 2.8 μB on Cr)", "energy_meV_per_magnetic_atom": 74}, {"order": "spins opposed in all of the Co1–Co3 pairs at 2.49 Å, all of the Co2–Cr pairs at 2.50 Å and all of the Co1–Co2 pairs at 3.56 Å (2.2 μB on Cr)", "energy_meV_per_magnetic_atom": 91}]}, "ground_state": {"method": "r²SCAN", "program": "dft", "energy_above_hull_meV_per_atom": 173}, "notes_on_the_results": {"notes": ["By their coarse meshes of k-points, the list's energies can be several meV off.", "The polarisation is averaged over about 0.1 eV, and is negative since it favours the minority spin.", "Another structure of this formula, one from the Materials Project in space group P6_3/mmc, lies 33 meV per atom below the crystal.", "Spins are opposed in all of the Co2–Cr pairs at 2.50 Å and in all of the Co3–Cr pairs at 2.50 Å.", "This is the lowest state found from 58 collinear starts. The list's distances and energies, per Cr or Co atom, are from rougher runs with fewer k-points, on the structure relaxed from parallel spins. Some spins of a parallel start turned over by themselves, so there is no relaxed parallel state to compare with. The list leaves out further states, from +94 up."]}}